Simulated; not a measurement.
{"formula": "La5Bi", "space_group": "Cmmm", "property": "plasma frequency and Fermi velocity", "method": {"name": "r²SCAN", "program": "The DFT code and BoltzTraP2 26.3.1", "known_error": "In our tests on 28 metals, its plasma frequencies missed the measured ones by 13% in the median and were mostly too high, most of all in the magnets Fe and FeSn, at 1.7 and 2.6 times the measured."}, "notes": ["BoltzTraP2 interpolated the bands from 3133 irreducible k-points. The sums over the Fermi surface are at 300 K, without spin–orbit coupling. The plasma frequency is Drude's, unscreened. All electrons are taken to have one mean free path λ, which isn't calculated. Correlations that make electrons heavier are left out.", "These are the figures of the magnetic order that is given, and can change much with that order."], "caution": "The crystal's structure or ground state is in some doubt; see the notes after the results.", "structure": {"cell": {"a": 5.028, "b": 16.463, "c": 5.035}, "sites": [["La", "2a", 0, 0, 0], ["La", "4i", 0, 0.3421, 0], ["La", "4j", 0, 0.1636, 0.5], ["Bi", "2c", 0.5, 0, 0.5]], "relaxed_in": "r²SCAN", "starting_structure": "a calculated one from the Alexandria database"}, "values": {"plasma_frequency_eV": 3.32, "rms_fermi_velocity_1e5_m_per_s": 3.58, "resistivity_times_mean_free_path_1e-16_ohm_m2": 17.2, "lowest_plasma_frequency_eV": 2.81, "highest_plasma_frequency_eV": 3.58, "resistivity_times_mean_free_path_along_best_axis_1e-16_ohm_m2": 14.9, "resistivity_times_mean_free_path_along_worst_axis_1e-16_ohm_m2": 22.5, "spin_polarisation_of_current_percent": -12}, "ground_state": {"method": "r²SCAN", "program": "dft", "energy_above_hull_meV_per_atom": 99, "magnetic_order": "ferromagnetic"}, "notes_on_the_results": {"notes": ["The plasma frequency is 3.58 eV along a, 3.50 along c and 2.81 along b, with a root mean square of 3.32.", "The resistivity times λ is 14.9 × 10⁻¹⁶ Ω m² along a, 15.8 along c and 22.5 along b, with a harmonic mean of 17.2.", "The mean plasma frequency is 2.20 eV for the majority spin and 2.48 eV for the minority spin, which add in squares. In these sums the two spins have 0.60 and 0.55 states per eV and atom, with root-mean-square velocities of 3.29 and 3.86 × 10⁵ m/s. With one relaxation time, the current's spin polarisation is 12%, in favour of the minority spin.", "The remaining notes are on the crystal's structure and ground state.", "DFT often gives a metal weak moments that the real one lacks, so this one's may not be real."]}, "run_times": {"this_property": ["r²SCAN single point with band energies, 11 runs (6 atoms, 400 k-points, spin-polarised): from 26 s (bands at 70 k-points) to 67 s (bands at 1,156 k-points) on 16 vCPUs, summing to 7.9 min.", "BoltzTraP2, band interpolation and Boltzmann transport, 5 runs (6 atoms): from 4 s (18 bands, 70 irreducible k-points) to 64 s (19 bands, 3,133 irreducible k-points) on 4 vCPUs (Intel Xeon), summing to 91 s.", "Together these used 2.2 vCPU-hours."]}}